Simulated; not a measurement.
{"property": "hyperfine couplings of a paramagnetic defect, as ESR and ENDOR would see them", "host": "4H-SiC", "formula": "SiC", "defect": "Be on a site of Si next to an interstitial F", "symbol": "Be_Si–F_i", "charge": 0, "spin_S": "1/2", "lies_on": "the hexagonal site of Si", "method": "Every coupling is calculated by DFT, and not measured, in the plane-wave PAW program VASP 6.6.1 (a patched build), with the tensors as in Szász, Hornos, Marsman and Gali (Phys. Rev. B 88, 075202). Each is under its method's name: the screened hybrid HSE06; DD-PBE0, an unscreened hybrid with a share of 1/ε∞ = 0.151 of exact exchange (with ε∞ from r²SCAN in our DFT code); the meta-GGA r²SCAN; or the GGA PBEsol. With less exact exchange a trapped carrier tends to spread further. The cell has 160 sites, on r²SCAN's lattice from our DFT code, with the Γ point alone, a cutoff of 400 eV and the PAW files Be_sv, C, F and Si_GW. The starting structure and the spin came from an earlier search over sites, shapes and spins, in r²SCAN and HSE06 in our DFT code. HSE06 relaxed it at that spin, aiming at forces under 0.05 eV/Å. Each method was then made self-consistent at that one structure and spin, from HSE06's orbitals. To show the one k-point's error, which is probably smaller in the hybrids, PBEsol was also run on a 2×2×2 Monkhorst–Pack mesh. The contact term includes VASP's perturbative term for the core's polarisation at C and F, which VASP finds with a GGA's potential in every method. It leaves out the frozen core's polarisation at Si. The calculation is scalar-relativistic, with no spin–orbit coupling, and so has no g shift and no orbital term. It has no vibrations either. Nuclear spins, moments and abundances are from EasySpin's table, after Stone (IAEA INDC(NDS)-0658 and 0650).", "lab_check": "For nuclei other than transition-metal guests' own, the method passed its check against 73 measured couplings of 45 centres: HSE06's median error in a coupling's size was 7%, with 65 within 30%. DD-PBE0's was 7%, r²SCAN's 10% and PBEsol's 19%. HSE06's median error in 16 measured quadrupole couplings' sizes was 8%, and 58 of 71 centres had the point group of their source's model. Signs weren't checked, and many of the measured values were read from abstracts or from others' tables. Another 8 measured centres have no finished calculation.", "known_error": "In tests in HSE06 on a few centres, the largest coupling of the atom with the most spin changed by up to 7% in a cell twice as large (5 centres, in SiC, AlN, Si₃N₄ and HfO₂), by up to 3% with a higher cutoff and finer grids (9 centres), and by under 1% when relaxed further (10). In the first two of those tests, weaker couplings changed by up to 11% and 6%. All of those were at the Γ point. For five more centres in smaller cells of InGaZnO₄, In₂O₃ and ZnO, three of them at a mean-value point, the higher cutoff and finer grids changed none by over 4%. In narrower gaps the spin reaches further, and the errors are larger: for Se⁺ in Si, in PBEsol, 512 sites on a mesh changed the nearest Si's coupling by about 20%, and a weaker one by over a factor of two. Each PAW file was tested on a few small radicals or free ions, against all-electron X2C in PySCF in the same functional, with the coupling's operator by our own code. Each isotope below has VASP's error in a for the worst test with s-like spin, and for the worst with pure p or d spin, whose a comes from polarisation alone, where there was such a test. Those errors are percentages of the all-electron HSE06 value, and a positive one lies on the side away from zero. With p or d spin, much of r²SCAN's and PBEsol's difference from HSE06 in a is this error in the core's treatment, so b and the atoms' spins compare the functionals more fairly. The field gradients weren't tested in that way. Quadrupole couplings of B, Zn, Ga, Ge and In may be somewhat off. Searching 61 defects again, with three times the random moves, found a lower state at 7 of their 183 stable charges (4%).", "definitions": "Couplings are for H = S·A·I, with the state's whole spin S, and include the sign of the isotope's magnetic moment. The isotropic part a is the contact term. The axial part b is half of the dipolar principal value of largest size, so an axial tensor has a + 2b along its axis and a − b across it. At g = 2, 28.0 MHz splits a line by 1 mT. Vzz is the electric field gradient's principal value of largest size, and η is |Vxx − Vyy|/|Vzz|. In the methods other than HSE06, b and Vzz are from the principal values whose axes lie nearest to HSE06's. An atom's spin is the net spin, in electrons, of all the space that is nearer to it than to any other atom, so a vacancy's is shared among its neighbours. The parts by angular momentum are those within its PAW sphere, which misses much of a diffuse orbital and can take in some of a neighbour's. Places are in Å from the defect's middle. They and the axes are in the Cartesian frame of the primitive cell below. A small v is a vacancy.", "notes": ["The quadrupole coupling of Be may be somewhat too large, through its PAW file.", "In r²SCAN the a of Be is a little rough. "], "structure_in_HSE06": {"in_words": "One Be lies 0.59 Å from a 4-fold site of Si, with 1 F at 1.52 Å and 2 C at 1.71 Å. One F lies 0.95 Å from a 4-fold site of Si, with 1 C at 1.48 Å and 1 Be at 1.52 Å. Those two atoms are 1.52 Å apart.", "atoms_as_element_x_y_z_spin": ["Be 0.00 0.41 -0.64 0.04", "F 0.00 -0.41 0.64 0.03", "C -0.01 0.00 2.07 0.01", "C 1.59 0.98 -0.91 0.02", "C -1.59 0.97 -0.91 0.02", "C -0.01 -2.02 -0.99 0.66", "Si -0.01 -1.84 2.48 0.00"]}, "spin_on_all_atoms_by_element": {"HSE06": {"Be": 0.04, "C": 0.89, "F": 0.03, "Si": 0.04}, "DD-PBE0": {"Be": 0.04, "C": 0.88, "F": 0.03, "Si": 0.05}, "r²SCAN": {"Be": 0.03, "C": 0.91, "F": 0.03, "Si": 0.03}, "PBEsol": {"Be": 0.04, "C": 0.86, "F": 0.03, "Si": 0.07}, "PBEsol on the mesh": {"Be": 0.04, "C": 0.86, "F": 0.03, "Si": 0.07}}, "isotopes": {"¹⁹F": {"I": "1/2", "γ/2π_MHz/T": 40.078, "natural_abundance_percent": 100.0, "tests_on_radicals": {"with s-like spin": {"all_electron_a_in_HSE06_MHz": 999, "VASP's_error_percent": {"HSE06": -1, "r²SCAN": 7, "PBEsol": 0}}, "with pure p spin": {"all_electron_a_in_HSE06_MHz": 153, "VASP's_error_percent": {"HSE06": 32, "r²SCAN": 205, "PBEsol": 59}}, "VASP's_error_in_b_in_HSE06_percent": 1}}, "⁹Be": {"I": "3/2", "γ/2π_MHz/T": -5.983, "Q_barn": 0.0529, "natural_abundance_percent": 100.0, "tests_on_radicals": {"with s-like spin": {"all_electron_a_in_HSE06_MHz": -180, "VASP's_error_percent": {"HSE06": 0, "r²SCAN": -8, "PBEsol": 1}}, "VASP's_error_in_b_in_HSE06_percent": -4}}, "¹³C": {"I": "1/2", "γ/2π_MHz/T": 10.708, "natural_abundance_percent": 1.07, "tests_on_radicals": {"with s-like spin": {"all_electron_a_in_HSE06_MHz": 288, "VASP's_error_percent": {"HSE06": 1, "r²SCAN": 9, "PBEsol": 5}}, "with pure p spin": {"all_electron_a_in_HSE06_MHz": 83.2, "VASP's_error_percent": {"HSE06": 5, "r²SCAN": 40, "PBEsol": 19}}, "VASP's_error_in_b_in_HSE06_percent": 3}}, "²⁹Si": {"I": "1/2", "γ/2π_MHz/T": -8.465, "natural_abundance_percent": 4.6832, "tests_on_radicals": {"with s-like spin": {"all_electron_a_in_HSE06_MHz": -416, "VASP's_error_percent": {"HSE06": 1, "r²SCAN": -5, "PBEsol": 2}}, "with pure p spin": {"all_electron_a_in_HSE06_MHz": -145, "VASP's_error_percent": {"HSE06": 3, "r²SCAN": -15, "PBEsol": 8}}, "VASP's_error_in_b_in_HSE06_percent": -1}}}, "about_the_shells": "No symmetry was imposed on the runs. The approximate point group has those of the crystal's operations that keep the nearby atoms within 0.07 Å (0.2 Å in a flexible network, if its bonds match), and the main spins and their couplings within 15%, in HSE06 or on a mesh if one was run. Spins and tensors are averaged over it, since the supercell and its k-point often have less symmetry than the defect. Where they split like nuclei by more than that, the group found is too low. A shell is the nuclei of one element that lie about as far from the defect's middle and whose principal values match within about 5% of the largest, by symmetry or by chance. Its values are their mean, and its place, neighbours and axis are those of one of them. Only the defect's own atoms, those with the most spin and the most strongly coupled are given, and none that lies nearly as close to the defect's image in the next cell. The values are for one frozen structure, whose spin can be gathered on fewer atoms than ESR finds. A real centre that hops or tunnels between like distortions shows their average, and one on another of the host's sites may differ.", "approximate_point_group": "Cs", "shells": [{"nucleus": "¹⁹F", "count": 1, "role": "the defect's own", "place_Å": "0.00 -0.41 0.64", "from_the_nearest_atom_with_the_most_spin_Å": 2.29, "neighbours": "1 C at 1.48 Å and 1 Be at 1.52 Å", "spin_on_each_atom": {"HSE06": 0.034, "DD-PBE0": 0.033, "r²SCAN": 0.032, "PBEsol": 0.032, "PBEsol on the mesh": 0.033}, "spin_in_its_sphere_in_HSE06": {"s": 0.005, "p": 0.014}, "isotropic_a_MHz": {"HSE06": 464, "DD-PBE0": 454, "r²SCAN": 469, "PBEsol": 425, "PBEsol on the mesh": 455}, "core's_part_of_a_in_HSE06_MHz": -14.5, "axial_b_MHz": {"HSE06": 37.2, "DD-PBE0": 36.3, "r²SCAN": 35.4, "PBEsol": 34.1, "PBEsol on the mesh": 35.0}, "principal_values_in_HSE06_MHz": [538, 427, 427], "axis_of_b_in_HSE06": "0.00 0.87 0.49"}, {"nucleus": "⁹Be", "count": 1, "role": "the defect's own", "place_Å": "0.00 0.41 -0.64", "from_the_nearest_atom_with_the_most_spin_Å": 2.46, "neighbours": "1 F at 1.52 Å and 2 C at 1.71 Å", "spin_on_each_atom": {"HSE06": 0.036, "DD-PBE0": 0.036, "r²SCAN": 0.032, "PBEsol": 0.037, "PBEsol on the mesh": 0.039}, "spin_in_its_sphere_in_HSE06": {"s": -0.001, "p": 0.011}, "isotropic_a_MHz": {"HSE06": 1.72, "DD-PBE0": 1.26, "r²SCAN": 2.67, "PBEsol": -0.2, "PBEsol on the mesh": -0.08}, "axial_b_MHz": {"HSE06": -1.13, "DD-PBE0": -1.1, "r²SCAN": -1.08, "PBEsol": -1.01, "PBEsol on the mesh": -1.04}, "principal_values_in_HSE06_MHz": [2.99, 2.7, -0.54], "axis_of_b_in_HSE06": "0.00 0.99 0.11", "quadrupole_coupling_eQVzz/h_MHz": {"HSE06": -2.37, "DD-PBE0": -2.34, "r²SCAN": -2.29, "PBEsol": -2.23, "PBEsol on the mesh": -2.23}, "η_in_HSE06": 0.6}, {"nucleus": "¹³C", "count": 1, "role": "the one with the most spin in HSE06", "place_Å": "-0.01 -2.02 -0.99", "neighbours": "3 Si at 1.84 to 1.85 Å", "spin_on_each_atom": {"HSE06": 0.657, "DD-PBE0": 0.63, "r²SCAN": 0.647, "PBEsol": 0.55, "PBEsol on the mesh": 0.557}, "spin_in_its_sphere_in_HSE06": {"s": 0.022, "p": 0.345}, "isotropic_a_MHz": {"HSE06": 74.2, "DD-PBE0": 65.9, "r²SCAN": 123, "PBEsol": 52.9, "PBEsol on the mesh": 54.6}, "core's_part_of_a_in_HSE06_MHz": -70.8, "axial_b_MHz": {"HSE06": 61.3, "DD-PBE0": 59.5, "r²SCAN": 62.1, "PBEsol": 51.5, "PBEsol on the mesh": 51.9}, "principal_values_in_HSE06_MHz": [197, 13.0, 12.7], "axis_of_b_in_HSE06": "0.00 0.92 0.40"}, {"nucleus": "¹³C", "count": 1, "place_Å": "0.00 -3.55 -3.38", "from_the_nearest_atom_with_the_most_spin_Å": 2.84, "neighbours": "4 Si at 1.88 to 1.89 Å", "spin_on_each_atom": {"HSE06": 0.055, "DD-PBE0": 0.057, "r²SCAN": 0.057, "PBEsol": 0.061, "PBEsol on the mesh": 0.065}, "spin_in_its_sphere_in_HSE06": {"s": 0.004, "p": 0.031}, "isotropic_a_MHz": {"HSE06": 22.9, "DD-PBE0": 21.3, "r²SCAN": 25.9, "PBEsol": 18.0, "PBEsol on the mesh": 19.5}, "core's_part_of_a_in_HSE06_MHz": -6.05, "axial_b_MHz": {"HSE06": 5.94, "DD-PBE0": 6.12, "r²SCAN": 6.27, "PBEsol": 6.39, "PBEsol on the mesh": 6.72}, "principal_values_in_HSE06_MHz": [34.8, 17.1, 16.9], "axis_of_b_in_HSE06": "0.00 0.77 0.64"}, {"nucleus": "²⁹Si", "count": 2, "place_Å": "-1.56 -2.66 -0.20", "from_the_nearest_atom_with_the_most_spin_Å": 1.85, "neighbours": "4 C at 1.85 to 1.91 Å", "spin_on_each_atom": {"HSE06": 0.004, "DD-PBE0": 0.005, "r²SCAN": 0.001, "PBEsol": 0.007, "PBEsol on the mesh": 0.008}, "spin_in_its_sphere_in_HSE06": {"s": -0.003, "p": -0.009, "d": 0.009}, "isotropic_a_MHz": {"HSE06": 30.1, "DD-PBE0": 27.2, "r²SCAN": 29.9, "PBEsol": 21.6, "PBEsol on the mesh": 21.6}, "axial_b_MHz": {"HSE06": 0.54, "DD-PBE0": 0.42, "r²SCAN": 0.48, "PBEsol": 0.3, "PBEsol on the mesh": 0.32}, "principal_values_in_HSE06_MHz": [31.2, 30.0, 29.2], "axis_of_b_in_HSE06": "0.63 0.77 0.07"}, {"nucleus": "²⁹Si", "count": 1, "place_Å": "-0.01 -1.75 -2.80", "from_the_nearest_atom_with_the_most_spin_Å": 1.84, "neighbours": "4 C at 1.84 to 1.89 Å", "spin_on_each_atom": {"HSE06": 0.01, "DD-PBE0": 0.011, "r²SCAN": 0.006, "PBEsol": 0.014, "PBEsol on the mesh": 0.015}, "spin_in_its_sphere_in_HSE06": {"s": -0.003, "p": -0.007, "d": 0.013}, "isotropic_a_MHz": {"HSE06": 28.9, "DD-PBE0": 25.7, "r²SCAN": 28.3, "PBEsol": 18.9, "PBEsol on the mesh": 19.3}, "axial_b_MHz": {"HSE06": 1.03, "DD-PBE0": 0.88, "r²SCAN": 0.94, "PBEsol": 0.42, "PBEsol on the mesh": 0.46}, "principal_values_in_HSE06_MHz": [31.0, 28.7, 27.1], "axis_of_b_in_HSE06": "0.00 0.95 0.30"}, {"nucleus": "¹³C", "count": 2, "place_Å": "-1.55 -4.44 -0.83", "from_the_nearest_atom_with_the_most_spin_Å": 2.87, "neighbours": "4 Si at 1.88 to 1.89 Å", "spin_on_each_atom": {"HSE06": 0.035, "DD-PBE0": 0.037, "r²SCAN": 0.037, "PBEsol": 0.042, "PBEsol on the mesh": 0.039}, "spin_in_its_sphere_in_HSE06": {"s": 0.002, "p": 0.021}, "isotropic_a_MHz": {"HSE06": 12.5, "DD-PBE0": 11.4, "r²SCAN": 14.7, "PBEsol": 9.28, "PBEsol on the mesh": 11.3}, "core's_part_of_a_in_HSE06_MHz": -4.13, "axial_b_MHz": {"HSE06": 4.11, "DD-PBE0": 4.3, "r²SCAN": 4.4, "PBEsol": 4.68, "PBEsol on the mesh": 4.22}, "principal_values_in_HSE06_MHz": [20.7, 8.53, 8.25], "axis_of_b_in_HSE06": "0.30 0.95 0.09"}, {"nucleus": "²⁹Si", "count": 1, "place_Å": "0.00 -3.53 -5.26", "from_the_nearest_atom_with_the_most_spin_Å": 4.54, "neighbours": "4 C at 1.88 to 1.89 Å", "spin_on_each_atom": {"HSE06": 0.009, "DD-PBE0": 0.009, "r²SCAN": 0.009, "PBEsol": 0.009, "PBEsol on the mesh": 0.01}, "spin_in_its_sphere_in_HSE06": {"s": 0.001, "p": 0.004, "d": 0.001}, "isotropic_a_MHz": {"HSE06": -8.2, "DD-PBE0": -8.18, "r²SCAN": -9.22, "PBEsol": -7.89, "PBEsol on the mesh": -8.39}, "axial_b_MHz": {"HSE06": -1.71, "DD-PBE0": -1.74, "r²SCAN": -1.8, "PBEsol": -1.71, "PBEsol on the mesh": -1.83}, "principal_values_in_HSE06_MHz": [-11.6, -6.56, -6.42], "axis_of_b_in_HSE06": "0.00 -0.11 0.99"}], "agreement_between_methods": {"about": "Each is against HSE06. The overlap is 1 − Σ|s − s′|/Σ(|s| + |s′|) over all atoms, and is 1 where their spins are the same. The counts and the mean are over the shells above that have a principal value of 5 MHz or more in HSE06, and the mean is of the changes' sizes, in the principal value whose axis lies nearest to that of HSE06's largest.", "DD-PBE0": {"overlap_of_the_atoms'_spins": 0.97, "shells_with_the_same_sign_of_a": "7 of 7", "same_strongest_shell": true, "mean_change_in_the_largest_principal_value_percent": 5}, "r²SCAN": {"overlap_of_the_atoms'_spins": 0.97, "shells_with_the_same_sign_of_a": "7 of 7", "same_strongest_shell": true, "mean_change_in_the_largest_principal_value_percent": 9}, "PBEsol": {"overlap_of_the_atoms'_spins": 0.89, "shells_with_the_same_sign_of_a": "7 of 7", "same_strongest_shell": true, "mean_change_in_the_largest_principal_value_percent": 17}}, "host_crystal": {"space_group": "P6_3mc", "primitive_cell_Å": ["3.0779 0.0000 0.0000", "-1.5390 2.6655 0.0000", "0.0000 0.0000 10.0772"], "supercell_matrix": [[0, 4, 0], [2, -1, -1], [-5, -2, 0]], "nearest_image_Å": 12.3}, "run_times": ["a rough start in PBEsol or PBEsol+U, an HSE06 relaxation, and the couplings in HSE06 and then in the three other methods, and in PBEsol on a mesh, in VASP (161 atoms): 9,155 s on 16 vCPUs (AMD EPYC)."]}